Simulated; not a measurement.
{"subject": "Diffusion of one S adatom on monolayer MoSe₂", "series": ["Adatoms on monolayer MoSe₂, in which the adatom changes", "S adatoms on free-standing monolayers, in which the monolayer changes"], "substrate": "The cell has Mo₁₆Se₃₂ and one adatom, in 13.22 × 13.22 Å at 60°, and is 18.8 Å high. The sheet is free-standing, with no atom held, and its unstrained r²SCAN+rVV10 lattice constant is 3.304 Å. The clean slab was relaxed in each semilocal method, also from one random shake, which found nothing lower by over 0.02 eV.", "method": {"r²SCAN+rVV10": "Plane-wave PAW in the DFT code, with a cutoff of 450 eV (the middle of a smooth one), 2 × 2 k-points centred on Γ, Gaussian smearing of 0.01 eV extrapolated to zero, and a dipole correction. Spin is collinear, with a free moment. Each site and saddle is converged to 0.03 eV/Å on DFT's own forces, and each saddle's DFT curvature along its path is negative or nearly zero, unless a doubt says otherwise. Forces had an SCF tolerance of 1e-6 eV an atom, which is looser than the default. Each energy had the default, and the program's search for lower electronic states.", "rev-vdW-DF2": "Converged in the same way at its own lattice constant (-0.0%), with a cutoff of 420 eV. r²SCAN+rVV10's points didn't give its barriers, so it had a search of its own, from those paths.", "PBEsol": "Converged in the same way at its own lattice constant (-1.1%), with a cutoff of 420 eV. r²SCAN+rVV10's points didn't give its barriers, so it had a search of its own, from those paths.", "HSE06+D3(BJ)": "Single points on r²SCAN+rVV10's structures, at 420 eV, with the search for lower electronic states. D3 has its published weights, under which its coefficients can jump along a path, so the barriers are HSE06's without it. Only each route's highest saddle was repeated.", "search": "The learned potential PET-MAD-S v1.6.0, corrected to this case's 50 r²SCAN+rVV10 points, proposed the structures. From 7 unlike places it found 3 sites and traced 3 paths between sites. Exchange with the surface's atoms isn't covered. Every energy here is DFT's, but which sites a saddle joins, and the stability of each point in other directions, rest on that corrected potential.", "left_out": "The energies have no zero-point or thermal part, and no spin–orbit coupling. The cell is neutral, and the surface has no defects but those named."}, "known_errors": ["Against 87 measured barriers on flat faces, mostly of metals, r²SCAN+rVV10's median error is 26% (0.08 eV), more often too high than too low, which misses our mark of 20%. Between cases that share an adatom or a substrate and differ by over 0.1 eV, it has the right order in 169 of 186 pairs, with a mean error of 47% of the mean difference. The measurements have errors too, and those of different laboratories sometimes differ severalfold. Only 9 of them aren't on metals (Ge(001), Si(001), TiO2(110), graphene), and there the median error is 31% (0.09 eV), or 26% in PBEsol.", "Against 26 measured adsorption energies of metal atoms, nearly all on metals, r²SCAN+rVV10's median error is 26% (0.53 eV; always guessing the measured median gives 15%), and it binds too strongly in 21. That misses our mark of 10%.", "A harder search from other starts, begun on another potential, was made for 10 random cases of this sort. It changed 1 of 8 barriers by over 0.03 eV (+0.03 eV), and 1 more had a value in only one of the searches. Rearranged structures are only met by chance, and it met one over 0.1 eV below the usual search's lowest in none of those cases. In one its lowest site was 0.4 eV (15%) higher.", "In 5 random cases on sheets, a wider cell changed barriers by a mean of 0.01 eV (2% of their mean size) and at most 0.02 eV, and adsorption energies by a mean of 0.03 eV (1% of their mean size) and at most 0.08 eV. In 1 case the larger cell gave no barrier."], "meanings": "An adsorption energy is from the clean slab and the free atom, and is negative where the atom binds. A barrier for hopping is the highest saddle on the lowest route that was found from the adatom's lowest site to a copy of it, less that site's energy. A structure counts as rearranged, and not as a site, if an atom of the slab has left its place, or if the adatom lies over 2 Å below where it would touch the slab from above (by covalent radii).", "energies_eV": {"adsorption energy": {"r²SCAN+rVV10": -1.754, "rev-vdW-DF2": -1.86, "PBEsol": -2.066, "HSE06+D3(BJ)": -1.858}}, "not_found": ["r²SCAN+rVV10 has no barrier for hopping in the easiest direction, as it didn't converge on a saddle at the top of the path.", "rev-vdW-DF2 has no barrier for hopping in the easiest direction, as it didn't converge on a saddle at the top of the path.", "PBEsol has no barrier for hopping in the easiest direction, as it didn't converge on a saddle at the top of the path."], "agreement_between_methods": ["The adsorption energy spans 0.312 eV among these 4 methods, or 17% of their mean size.", "They agree on the sign of each energy that more than one of them gives."], "sites_and_saddles_in_r²SCAN+rVV10": {"lowest site": {"place": "the site above Se", "nearest_neighbours_A": "1 Se at 2.08", "height_over_the_clean_slab's_outermost_atom_A": 1.99, "most_displaced_atom_of_the_slab": "Se, by 0.09 Å", "adatom's_Bader_charge_e": -0.37, "adatom's_Hirshfeld_moment_muB": 0.0, "highest_filled_and_lowest_empty_level_at_the_sampled_k_points_from_the_vacuum_eV": {"r²SCAN+rVV10": [-5.91, -4.19], "HSE06+D3(BJ)": [-6.11, -4.01]}, "atoms_around_the_adatom_A": "S 0.00 0.00 0.00; Se 0.00 0.00 -2.08; Se 1.65 2.86 -1.98; Se -1.65 2.86 -1.98; Se 3.31 -0.01 -1.98; Se -3.31 -0.01 -1.98; Se 1.66 -2.86 -1.98; Se -1.66 -2.86 -1.98; Mo 0.00 1.95 -3.66; Mo 1.69 -0.98 -3.66; Mo -1.69 -0.98 -3.66"}}, "in_the_other_searches": {"rev-vdW-DF2": {"lowest site": {"place": "the site above Se", "nearest_neighbours_A": "1 Se at 2.10", "size_of_the_adatom's_moment_muB": 0.0}}, "PBEsol": {"lowest site": {"place": "the site above Se", "nearest_neighbours_A": "1 Se at 2.09", "size_of_the_adatom's_moment_muB": 0.0}}}, "clean_surface": {"band_edges_on_a_Γ_centred_3x3_mesh_from_the_vacuum_eV": {"r²SCAN+rVV10": [-5.58, -4.01], "HSE06+D3(BJ)": [-5.72, -3.81]}, "the_same_at_the_k_points_of_the_adatom's_runs,_which_can_miss_the_edges": {"r²SCAN+rVV10": [-5.69, -3.86], "HSE06+D3(BJ)": [-5.86, -3.64]}}, "free_atom": {"moment_muB": {"r²SCAN+rVV10": 2.0, "rev-vdW-DF2": 2.0, "PBEsol": 2.0, "HSE06+D3(BJ)": 2.0}}, "run_times": ["r²SCAN+rVV10 scan of a sheet's lattice constant in the DFT code (3 atoms): 17 s on 8 vCPUs (AMD EPYC).", "r²SCAN+rVV10 relaxation of a clean slab (48 atoms): 177 s on 16 vCPUs (AMD EPYC).", "search for sites and paths on the learned potential PET-MAD-S v1.6.0 (49 atoms): 98 s on 8 vCPUs (AMD EPYC).", "r²SCAN+rVV10 single points that steer the search in the DFT code, 6 runs (49 atoms): 12 to 19 s each on one H100.", "search for sites and paths on the learned potential PET-MAD-S v1.6.0, corrected to the DFT points so far, 15 runs (49 atoms): 61 to 370 s each on 8 vCPUs (AMD EPYC, Intel Xeon).", "r²SCAN+rVV10 points that settle a minimum, and its search for lower states, in the DFT code (49 atoms): 35 s on one H100.", "r²SCAN+rVV10 points that settle a saddle, and its search for lower states, in the DFT code, 6 runs (49 atoms): 41 to 253 s each on one H100.", "r²SCAN+rVV10 single point of a clean slab, with the search for lower states, in the DFT code (48 atoms): 176 s on 16 vCPUs (AMD EPYC).", "r²SCAN+rVV10 states of a free atom in the DFT code (1 atoms): 236 s on 8 vCPUs (AMD EPYC).", "r²SCAN+rVV10 single point of a clean slab, for its band edges, in the DFT code (48 atoms): 9 s on one H200.", "rev-vdW-DF2 scan of a sheet's lattice constant in the DFT code (3 atoms): 22 s on 8 vCPUs (AMD EPYC).", "rev-vdW-DF2 relaxation of a clean slab, 2 runs (48 atoms): 13 to 74 s each on 16 vCPUs (AMD EPYC).", "rev-vdW-DF2 single point of a clean slab, with the search for lower states, in the DFT code (48 atoms): 49 s on 16 vCPUs (AMD EPYC).", "rev-vdW-DF2 states of a free atom in the DFT code (1 atoms): 130 s on 8 vCPUs (AMD EPYC).", "rev-vdW-DF2 points that settle a minimum, and its search for lower states, in the DFT code (49 atoms): 28 s on one H100.", "rev-vdW-DF2 single points that steer the search in the DFT code, 3 runs (49 atoms): 15 to 18 s each on one H100.", "rev-vdW-DF2 points that settle a saddle, and its search for lower states, in the DFT code, 2 runs (49 atoms): 343 to 400 s each on one H100.", "PBEsol scan of a sheet's lattice constant in the DFT code (3 atoms): 14 s on 8 vCPUs (AMD EPYC).", "PBEsol relaxation of a clean slab, 2 runs (48 atoms): 9 to 67 s each on 16 vCPUs (AMD EPYC).", "PBEsol single point of a clean slab, with the search for lower states, in the DFT code (48 atoms): 39 s on 16 vCPUs (AMD EPYC).", "PBEsol states of a free atom in the DFT code (1 atoms): 37 s on 8 vCPUs (AMD EPYC).", "PBEsol points that settle a minimum, and its search for lower states, in the DFT code (49 atoms): 20 s on one H100.", "PBEsol single points that steer the search in the DFT code, 2 runs (49 atoms): 14 to 15 s each on one H100.", "PBEsol points that settle a saddle, and its search for lower states, in the DFT code, 3 runs (49 atoms): 140 to 191 s each on one H100.", "HSE06+D3(BJ) single point of a clean slab, with the search for lower states, in the DFT code (48 atoms): 41 s on one H200.", "HSE06+D3(BJ) states of a free atom in the DFT code (1 atoms): 141 s on 8 vCPUs (AMD EPYC 9755).", "HSE06+D3(BJ) single point of a clean slab, for its band edges, in the DFT code (48 atoms): 15 s on one H200.", "HSE06+D3(BJ) single points, with the search for lower states, in the DFT code (49 atoms): 31 s on one H100."]}